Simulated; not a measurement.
{"formula": "BaTiO3", "space_group": "R3m", "property": "dielectric response", "method": {"name": "r²SCAN perturbation theory, at 0 K", "program": "dft", "known_error": "In our tests against measurements, in r²SCAN, electronic permittivities over 5, in transition metals' compounds, were typically 16% too high (12 crystals), and static ones from 20 to 40 were 16% off (20, mostly measured at room temperature)."}, "notes": ["The indices and the reflectance, at normal incidence, hold well below the gap and above the vibrations, and the polarisability is by Clausius and Mossotti's relation. A single permittivity is a mean over directions, and the single index and the reflectance follow from the mean electronic permittivity. The principal indices are listed lowest first, and the birefringence is their spread.", "Tensors have x along a and y in the plane of a and b, and a Born tensor is that of the atom at its site's listed position, with a row for each direction of the field.", "The listed frequencies are harmonic, at Γ and transverse, with each degenerate set given once. Stability away from Γ wasn't calculated.", "The static permittivity is for a cell that keeps its shape, so it leaves out any part from a piezoelectric strain.", "The remaining notes are on the crystal's structure and ground state.", "The gap in r²SCAN is typically 20 to 30% too narrow, by our tests."], "values": {"static_permittivity": 38.9, "electronic_permittivity": 5.25, "ionic_permittivity": 33.6, "refractive_index": 2.29, "principal_refractive_indices": [2.219, 2.328, 2.328], "birefringence": 0.109, "reflectance_below_the_gap": 0.154, "electronic_polarisability_Å3_per_formula_unit": 9.12, "static_permittivity_tensor": [[46.4, 0, 0], [0, 46.4, 0], [0, 0, 23.8]], "electronic_permittivity_tensor": [[5.42, 0, 0], [0, 5.42, 0], [0, 0, 4.92]], "born_charges_e": [{"site": "Ba", "mean": 2.77, "tensor": [[2.79, 0, 0], [0, 2.79, 0], [0, 0, 2.73]]}, {"site": "Ti", "mean": 5.96, "tensor": [[6.33, 0, 0], [0, 6.33, 0], [0, 0, 5.22]]}, {"site": "O", "mean": -2.91, "tensor": [[-3.59, 0.95, 1.18], [0.95, -2.49, -0.68], [0.98, -0.57, -2.65]]}], "infrared_active_frequencies_cm-1": [170, 172, 243, 303, 307, 478, 541], "permittivity_that_each_adds": [6.29, 1.58, 20.4, 4.39, 0.0, 0.61, 0.34], "other_optical_frequencies_cm-1": [288], "highest_polar_longitudinal_frequency_cm-1": 708}, "measured": ["The measured highest Raman-active phonon that isn't an LO mode is 522 cm⁻¹, at a low temperature, by Raman spectroscopy, on a single crystal (Tenne et al., Physical Review B, 2004).", "A measured frequency includes anharmonicity, which a harmonic one leaves out, and a mode that the measurement doesn't see can lie higher.", "Measured on BaTiO3 (tetragonal perovskite, P4mm): electronic permittivity 5.3 (single crystal, ellipsometry).", "Measured on BaTiO3 (P4mm): electronic permittivity 5.8 (from n squared).", "Measured on BaTiO3 (P4mm): electronic permittivity 5.4.", "Measured on BaTiO3 (phase not stated): refractive index 2.4 (single crystal, at 589 nm, described as isotropic).", "Measured on BaTiO3 (perovskite, P4mm): refractive index 2.4.", "Measured on BaTiO3 (perovskite): refractive index 2.4 (optical).", "Measured on BaTiO3 (P4mm): size of the birefringence 0.056 (single crystal, at 546 nm, 298 K).", "Measured on BaTiO3 (P4mm): size of the birefringence 0.097 (single crystal, at 450 nm).", "Measured on BaTiO3 (P4mm): size of the birefringence 0.064 (single crystal, at 600 nm).", "Measured: static permittivity 500 (trigonal, 173 to 203 K, approximate, below 1e8 Hz).", "Measured: static permittivity 500 (trigonal perovskite, 173 to 203 K, approximate, below 100 MHz)."], "structure": {"cell": {"a": 5.68, "c": 6.994}, "sites": [["Ba", "3a", 0, 0, 0], ["Ti", "3a", 0, 0, 0.4866], ["O", "9b", 0.1635, 0.8365, 0.3496]], "relaxed_in": "r²SCAN", "starting_structure": "a measured one from the Crystallography Open Database"}, "ground_state": {"method": "r²SCAN", "program": "dft", "energy_above_hull_meV_per_atom": 0, "magnetic_order": "none"}, "notes_on_the_results": {"notes": ["Of the 33.6 that the ions add to the mean permittivity, 20.4 comes from the vibration at 243 cm⁻¹ (kinetic energy 61% Ti and 38% O), 6.29 from that at 170 cm⁻¹ (42% O, 40% Ba and 18% Ti) and 4.39 from that at 303 cm⁻¹ (54% Ti and 46% O). The polar vibrations' mean frequency, weighted by what each adds and taken over inverse squares, is 224 cm⁻¹.", "The lowest optical vibration's kinetic energy is 42% O, 40% Ba and 18% Ti, and the highest one's 100% O."]}, "run_times": {"this_property": ["r²SCAN DFPT Γ-point phonons, permittivity and Born charges with their ground state (5 atoms, 128 k-points, 128-point k-mesh for the field's response in a reduced basis): 1.9 min on 4 vCPUs (AMD EPYC)."]}}